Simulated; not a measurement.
{"formula": "MgHg3Se4", "space_group": "I-42m", "property": "electronic permittivity and Born charges", "method": {"name": "HSE06 perturbation theory, with the ions held, on the structure from r²SCAN+rVV10", "program": "dft", "known_error": "In our tests of HSE06 on 19 crystals without moments, the electronic permittivity was typically 2% from the measured one, and at worst 35% too low."}, "notes": ["The structure's stability wasn't tested in HSE06.", "The values leave out spin–orbit coupling."], "caution": "Some of these results are doubtful; see the notes after them.", "structure": {"cell": {"a": 6.089, "c": 12.171}, "sites": [["Mg", "2a", 0, 0, 0], ["Hg", "2b", 0, 0, 0.5], ["Hg", "4d", 0, 0.5, 0.25], ["Se", "8i", 0.2431, 0.2431, 0.1218]], "relaxed_in": "r²SCAN+rVV10", "starting_structure": "a calculated one from the Alexandria database"}, "values": {"electronic_permittivity": null, "refractive_index": null, "principal_refractive_indices": null, "birefringence": null, "reflectance_below_the_gap": null, "electronic_polarisability_Å3_per_formula_unit": null, "electronic_permittivity_tensor": null, "born_charges_e": null}, "ground_state": {"method": "r²SCAN+rVV10", "program": "dft", "energy_above_hull_meV_per_atom": 36, "magnetic_order": "none"}, "notes_on_the_results": {"notes": ["The numbers that follow are only as calculated, and are too unsure to count as results. The response to a field didn't converge with the k-points of our usual mesh, and no finer one was run.", "Electronic permittivity ε∞, with the ions held: 7.36 in the plane of a and b and 7.34 along c, with a mean of 7.36. Well below the gap and above the vibrations, the mean gives a refractive index of 2.712, and the birefringence is 0.003, with the lower index for a field along c.", "Born charges in e, as means over directions: Mg +1.89, Hg1 +2.82, Hg2 +2.87, Se −2.61.", "Where the gap without exact exchange is narrow or closed, as it is here, HSE06's electronic permittivity can be far off.", "The remaining notes are on the crystal's structure and ground state.", "In r²SCAN+rVV10, a gap as narrow as this crystal's is often half the real one, or less."]}, "run_times": {"this_property": ["HSE06 single point (8 atoms, 32 k-points): 19 s on 16 vCPUs (AMD EPYC).", "HSE06 DFPT permittivity and Born charges with their ground state (8 atoms, 32 k-points): 14 min on 16 vCPUs (AMD EPYC).", "Together these used 3.8 vCPU-hours."]}}